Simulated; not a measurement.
{"formula": "CuSeO3", "space_group": "Pnma", "property": "magnetic ground state among collinear orders", "method": {"name": "r²SCAN", "program": "dft", "known_error": "On insulators without a U in our tests, it told rightly whether a magnet has a net moment or is an antiferromagnet in 124 of 135, missed measured ordered moments by 0.4 μB on average, and gave an order to 9 of 22 that really have none. Its competing phases and elements may have used one too. Put on one zero, their energies agreed within 0.13 meV per atom in nine of ten, but about one magnetic run in fifty ended in another state."}, "notes": ["The moments are spins alone, and a site's is that within a sphere whose radius is about 0.4 of its atom's shortest bond.", "A label such as O1 counts that element's sites, in the structure's order.", "A real form can lie above another if it is made at high pressure or temperature. DFT can also misrank two forms, as r²SCAN puts rutile above anatase, and hcp Co above bcc.", "r²SCAN binds monovalent Cu in oxides too weakly against divalent Cu and the metal, by about 0.1 eV for each Cu atom in our test against measurement. So it makes Cu₂O unstable against CuO and Cu, though the real one is stable."], "caution": "Some of these results are doubtful; see the notes after them.", "values": {"magnetic_order": "ferromagnetic", "kind_of_order_is_decided_in_this_method": true, "net_moment_μB_per_formula_unit": 1.0, "magnetisation_T": 0.2, "site_moments_μB": {"Cu": 0.66, "O1": 0.13, "O2": 0.07}, "list_of_orders": [{"order": "parallel spins", "energy_meV_per_magnetic_atom": 0}, {"order": "spins opposed in none of the Cu–Cu pairs at 3.62 Å, 1/4 at 4.05 Å and half at 6.07 Å", "energy_meV_per_magnetic_atom": 2.3}, {"order": "spins opposed in half of the Cu–Cu pairs at 3.62 Å, none at 4.05 Å and none at 6.07 Å", "energy_meV_per_magnetic_atom": 3.9}, {"order": "spins opposed in half of the Cu–Cu pairs at 3.62 Å, half at 4.05 Å and none at 6.07 Å", "energy_meV_per_magnetic_atom": 4.1}, {"order": "spins opposed in all of the Cu–Cu pairs at 3.62 Å, half at 4.05 Å and all at 6.07 Å", "energy_meV_per_magnetic_atom": 6.9}]}, "measured": ["Measured on CuSeO3 (P21/c): ordered moment 0.73 μB (for Cu, the larger of two copper sites' moments, at 1.5 K, by neutron diffraction, on a powder and a single crystal).", "Measured on SeCuO3 (monoclinic, P21/c): ordered moment 0.73 μB (for Cu, 1.5 K, neutron diffraction).", "Measured on SeCuO3 (monoclinic, P21/c): ordered moment 0.46 μB (for Cu, 1.5 K, neutron diffraction).", "Measured: saturation moment per atom 0.14 μB (powder, magnetometry).", "Measured: saturation moment per atom 0.16 μB (powder, SQUID magnetometry in 1 T)."], "structure": {"cell": {"a": 6.073, "b": 7.24, "c": 5.356}, "sites": [["Cu", "4a", 0, 0, 0], ["Se", "4c", 0.0453, 0.25, 0.4937], ["O", "4c", 0.068, 0.25, 0.1664], ["O", "8d", 0.2056, 0.0685, 0.5846]], "relaxed_in": "r²SCAN", "starting_structure": "a calculated one from the Materials Project"}, "ground_state": {"method": "r²SCAN", "program": "dft", "energy_above_hull_meV_per_atom": 16}, "notes_on_the_results": {"notes": ["By their coarse meshes of k-points, the list's energies can be several meV off.", "The crystal lies 16 meV per atom above another structure of this formula, one from the Materials Project in space group Pbca.", "This is the lowest state found from 19 collinear starts. The list's distances and energies, per Cu, are from rougher runs with fewer k-points, on the structure relaxed from parallel spins. With the full k-points, and relaxed only where that promised a gain, the best other state of short period (spins opposed in none of the pairs at 3.62 Å, half at 4.05 Å and all at 6.07 Å) lies 4.6 meV per Cu higher. An order that turns over less often, as with two layers up and two down, lies closer to parallel spins, at +2.3 meV per Cu with the full k-points, but isn't counted as the best other state. The list leaves out further states, from +4.2 up.", "Without a U, the gap in r²SCAN of a compound with moments on an open d shell can be several times too narrow."]}}